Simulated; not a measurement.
{"formula": "K2AgPbBr6", "space_group": "P2_1/c", "property": "Bader charges", "method": {"name": "r²SCAN+rVV10, with Bader's analysis of the density", "program": "our DFT code", "known_error": "In our tests on over 100 crystals, our DFT code's and VASP's mean charges of an element differed by 0.01 e in the median, and by about 0.3 e at most, in perchlorates, where our DFT code's match a calculation with all the electrons."}, "notes": ["A Bader charge is not an oxidation state: in a salt it's usually smaller, and in an alloy it also counts how the atoms share the space.", "Our own script averages the atoms' charges, and gives any maximum of the density on a bond between two like atoms of a non-metal or metalloid to those atoms.", "Electrons between the atoms, as in an electride, count as an atom's unless the density has a maximum there.", "The values leave out spin–orbit coupling."], "caution": "The crystal's structure or ground state is in some doubt; see the notes after the results.", "values": {"mean_charges_e": {"K": 0.86, "Ag": 0.62, "Pb": 1.22, "Br": -0.59}, "mean_basin_volumes_Å3": {"K": 22.2, "Ag": 18.2, "Pb": 22.7, "Br": 38.6}}, "structure": {"cell": {"a": 7.414, "b": 7.939, "c": 13.02, "beta": 124.08}, "sites": [["K", "4e", 0.2157, 0.0865, 0.7478], ["Ag", "2a", 0, 0, 0], ["Pb", "2d", 0.5, 0, 0.5], ["Br", "4e", 0.1314, 0.1996, 0.4495], ["Br", "4e", 0.2585, 0.6886, 0.4523], ["Br", "4e", 0.3427, 0.0182, 0.2416]], "relaxed_in": "r²SCAN+rVV10", "starting_structure": "a calculated one from the Alexandria database"}, "ground_state": {"method": "r²SCAN+rVV10", "program": "our DFT code", "energy_above_hull_meV_per_atom": 24, "magnetic_order": "none"}, "notes_on_the_results": {"notes": ["The remaining notes are on the crystal's structure and ground state.", "In our runs, under 1% of the halogen-rich crystals that began from a measured structure were metals without moments. So the real crystal may distort, split its valences or take moments, and have a gap, though HSE06 seldom opened one in such a metal's own structure."]}, "run_times": {"this_property": ["Our DFT code, r²SCAN+rVV10 single point with Bader charges (20 atoms, 150 k-points): 68 s on 16 vCPUs (Intel Xeon)."]}}